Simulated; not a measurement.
{"formula": "TlHgICl2", "space_group": "P2_1/m", "property": "relaxed structure and formation energy", "method": {"name": "r²SCAN+rVV10", "program": "our DFT code"}, "notes": ["The values with spin–orbit coupling rest on a further run, with no atom moved. All the others leave it out. In our tests on six compounds, our DFT code and VASP differed by 0.01 eV per atom on average in the coupling's effect on the formation energy.", "The hull is built from a list of measured and predicted phases of these elements, in the same method. Most of those were relaxed by a learned potential and then loosely by DFT, which in a few left the potential's cell as it was.", "Without spin–orbit coupling, which lowers free atoms of Tl, Pb, Bi and Po, the cohesive energy is too high.", "A label such as Cl1 counts that element's sites, in the structure's order.", "Our list of phases has no other structure of this formula, so none was compared.", "Without spin–orbit coupling, the gap in r²SCAN+rVV10 of a halide of Tl or Pb is typically about 10% too narrow.", "With spin–orbit coupling a gap in r²SCAN+rVV10 is usually too narrow, so it needn't be nearer the real one than the gap without."], "caution": "Some of these results are doubtful; see the notes after them.", "structure": {"cell": {"a": 7.804, "b": 5.497, "c": 7.15, "beta": 92.52}, "sites": [["Tl", "2e", 0.269, 0.25, 0.2773], ["Hg", "2e", 0.0941, 0.25, 0.7879], ["I", "2e", 0.4327, 0.25, 0.7486], ["Cl", "2e", 0.8567, 0.25, 0.5407], ["Cl", "2e", 0.8761, 0.25, 0.0471]], "relaxed_in": "r²SCAN+rVV10", "before_relaxation": {"source": "a calculated one from the Alexandria database", "space_group": "P2_1/m", "cell": {"a": 7.525, "b": 6.123, "c": 8.504, "beta": 90.2}, "sites": [["Tl", "2e", 0.2252, 0.25, 0.388], ["Hg", "2e", 0.1379, 0.25, 0.8754], ["I", "2e", 0.4697, 0.25, 0.7654], ["Cl", "2e", 0.9165, 0.25, 0.6253], ["Cl", "2e", 0.9346, 0.25, 0.1036]]}}, "values": {"formation_energy_eV_per_atom": -0.815, "energy_above_hull_meV_per_atom": 40, "cohesive_energy_eV_per_atom": 2.25, "band_gap_eV": 2.76, "gap_is_direct": false, "least_direct_gap_eV": 2.91, "density_g_per_cm3": 6.53, "volume_Å3_per_atom": 30.64, "magnetic_order": "none", "formation_energy_with_spin_orbit_eV_per_atom": -0.776, "band_gap_with_spin_orbit_eV": 2.6, "least_direct_gap_with_spin_orbit_eV": 2.72, "dimensions_of_bonding": 3, "is_polar": false, "nearest_neighbours_Å": {"Hg–Cl": 2.5, "Hg–I": 2.67, "Tl–Cl": 3.21}, "neighbours": {"Tl": "6 Cl at 3.21 to 3.80 Å, 3 I (1 at 3.55 and 2 at 3.61 Å) and 1 Hg at 3.70 Å [1 more I at 4.04 Å]", "Hg": "4 Cl (1 at 2.50, 1 at 2.57 and 2 at 3.00 Å) and 1 I at 2.67 Å", "I": "1 Hg at 2.67 Å and 3 Tl (1 at 3.55 and 2 at 3.61 Å)", "Cl1": "1 Hg at 2.50 Å and 3 Tl (2 at 3.21 and 1 at 3.80 Å)", "Cl2": "3 Hg (1 at 2.57 and 2 at 3.00 Å) and 3 Tl (1 at 3.42 and 2 at 3.74 Å)"}, "lowest_mixture_of_other_formulas": [{"formula": "Tl4HgCl6", "space_group": "P4/mnc", "share_of_atoms": 0.367, "formation_energy_eV_per_atom": -1.131, "structure_is_by_analogy": true}, {"formula": "TlHgCl3", "space_group": "Pnma", "share_of_atoms": 0.333, "formation_energy_eV_per_atom": -1.022, "structure_is_from": "the Materials Project"}, {"formula": "HgI2", "space_group": "Cmc2_1", "share_of_atoms": 0.3, "formation_energy_eV_per_atom": -0.332, "structure_is_from": "the Materials Project"}], "energy_above_that_mixture_meV_per_atom": 40}, "notes_on_the_results": {"notes": ["DFT reaches this structure both by itself and after a learned potential has taken the relaxation's first steps. No distortion of lower symmetry was looked for, except any that an order of spins or orbitals brings, so the crystal may be unstable against one.", "The crystal's relaxation moved far from the starting structure.", "Through its 3 I and 6 Cl, Tl shares faces with 2 Tl and 3 Hg, edges with 6 Tl and 1 Hg, and corners with 4 Hg. Through its 1 I and 4 Cl, Hg shares faces with 3 Tl, edges with 1 Tl and 2 Hg, and corners with 4 Tl and 2 Hg (Hg–Cl–Hg 133°).", "The crystal's strongest bonds, judged by their lengths, formed layers before its relaxation, and now form a three-dimensional network. A bond that joins them, Tl–I, has shortened from 4.05 to 3.61 Å.", "The formation energy is relative to hcp Tl, solid Hg, solid I₂ and Cl₂ molecules.", "No moments survive from a start with parallel spins.", "The band gap is indirect, from a point near k = (0.22, 0.45, 0.37) to a point near k = (0, 0.28, 0). The least direct gap lies at a point near k = (0, 0.31, 0). Here k is in the reciprocal axes of the conventional cell."], "on_the_method": {"known_error": "On compounds with a large volume per atom in our tests, it missed measured formation enthalpies by 0.06 eV per atom and volumes by 1.7% on average. Its competing phases and elements may have used any of our builds. Put on one zero, their energies agreed within 0.13 meV per atom in nine of ten, but about one magnetic run in fifty ended in another state."}}, "run_times": {"relaxation_and_ground_state": ["The learned potential PET-MAD, first guess at the structure, which DFT may not use (10 atoms): 12 s on 4 vCPUs (AMD EPYC).", "Our DFT code, r²SCAN+rVV10 single point, 3 runs (10 atoms): from 12 s (24 k-points) to 20 s (24 k-points, spin-polarised) on 4 vCPUs (Intel Xeon), summing to 51 s.", "Our DFT code, r²SCAN+rVV10 relaxation, 3 runs (10 atoms): from 6 s (120 k-points, 2 steps) to 25 s (32 k-points, 18 steps) on 16 vCPUs (AMD EPYC), summing to 38 s.", "Our DFT code, r²SCAN+rVV10 relaxation, 2 runs (10 atoms): 10 s (24 k-points, 2 steps) and 49 s (16 k-points, 16 steps) on 4 vCPUs (Intel Xeon).", "Our DFT code, r²SCAN+rVV10 single point with band energies (10 atoms, 36 k-points, bands at 94 k-points): 8 s on 16 vCPUs (AMD EPYC).", "Our DFT code, r²SCAN+rVV10 single point with band energies, 2 runs (10 atoms, 36 k-points): 24 s (bands at 28 k-points) and 30 s (bands at 27 k-points) on 4 vCPUs (Intel Xeon).", "Our DFT code, r²SCAN+rVV10+SOC single point with band energies, 2 runs (10 atoms, 24 k-points): 7 s (bands at 15 k-points) and 12 s (with a search for the band edges over many further k-points) on 16 vCPUs (AMD EPYC).", "Together these used 29 vCPU-minutes."]}}